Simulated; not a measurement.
{"formula": "MoNi4Pt3", "space_group": "I4/mmm", "property": "magnetic ground state among collinear orders", "method": {"name": "r²SCAN", "program": "dft", "known_error": "On metals of V to Ni other than oxides and halides in our tests, it told rightly whether a magnet has a net moment or is an antiferromagnet in 82 of 96, made strong magnets' net moments 14% too large on average, and gave moments to 13 of 22 that have no magnetic order. Its competing phases and elements may have used any of our builds. Put on one zero, their energies agreed within 0.13 meV per atom in nine of ten, but about one magnetic run in fifty ended in another state."}, "notes": ["The moments are spins alone, and a site's is that within a sphere whose radius is about 0.4 of its atom's shortest bond.", "The values with spin–orbit coupling rest on a further run, with no atom moved and the spins started along c. All the others leave it out.", "Plain r²SCAN's moments in the antiferromagnetic metals that we tested were about right where the measured ones are large, but 1 to 2 μB too high where those are about 2 μB or less. Plain r²SCAN also gives moments, small or large, to many metals that have no magnetic order."], "caution": "Some of these results are doubtful; see the notes after them.", "structure": {"cell": {"a": 3.815, "c": 14.198}, "sites": [["Mo", "2a", 0, 0, 0], ["Ni", "8g", 0, 0.5, 0.1217], ["Pt", "2b", 0, 0, 0.5], ["Pt", "4e", 0, 0, 0.2524]], "relaxed_in": "r²SCAN", "starting_structure": "a calculated one from the Alexandria database"}, "values": {"magnetic_order": "antiferromagnetic", "kind_of_order_is_decided_in_this_method": false, "net_moment_μB_per_formula_unit": 0.0, "site_moments_μB": {"Ni": [0.34, -0.34]}, "with_spin_orbit": {"sizes_of_spin_moments_μB": {"Ni": 0.3}}, "without_it_on_the_same_k_points": {"sizes_of_spin_moments_μB": {"Ni": 0.35}}, "list_of_orders": [{"order": "the ground state's order (spins opposed in all of the Ni–Ni pairs at 2.70 Å and none at 3.46 Å)", "energy_meV_per_magnetic_atom": -0.6}, {"order": "parallel spins (0.2 μB on Mo)", "energy_meV_per_magnetic_atom": 0}, {"order": "spins opposed in none of the Ni–Ni pairs at 2.70 Å and all at 3.46 Å", "energy_meV_per_magnetic_atom": 4.5}, {"order": "spins opposed in half of the Ni–Ni pairs at 2.70 Å and all at 3.46 Å (0.2 μB on Ni)", "energy_meV_per_magnetic_atom": 5.4}]}, "ground_state": {"method": "r²SCAN", "program": "dft", "energy_above_hull_meV_per_atom": 84}, "notes_on_the_results": {"notes": ["By their coarse meshes of k-points, the list's energies can be several meV off.", "The magnetic order is undecided, since the lowest states are too close to rank with confidence. One of them has a net moment of 1.4 μB per formula unit, and the values are for another. Spins are opposed in all of the Ni–Ni pairs at 2.70 Å and in none at 3.46 Å. DFT often gives a metal weak moments that the real one lacks, so this one's may not be real.", "This is the lowest state found from 14 collinear starts. The list's distances and energies, per Ni, are from rougher runs with fewer k-points, on the structure relaxed from parallel spins. With the full k-points, and relaxed only where that promised a gain, this state lies 0.2 meV per Ni below parallel spins. Relaxing this order promised next to no gain, so its structure is the one to which the parallel start relaxed. The list leaves out the state without moments, which lies at +6.2."]}}